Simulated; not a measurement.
{"formula": "Ca4Te3Br2", "space_group": "C2/m", "property": "relaxed structure and formation energy", "method": {"name": "r²SCAN+rVV10", "program": "dft"}, "notes": ["A learned potential took the relaxation's first steps, and DFT finished it. No distortion of lower symmetry was looked for, except any that an order of spins or orbitals brings, so the crystal may be unstable against one.", "The values with spin–orbit coupling rest on a further run, with no atom moved. All the others leave it out.", "The hull is built from a list of measured and predicted phases of these elements, in the same method. Most of those were relaxed by a learned potential and then loosely by DFT, which in a few left the potential's cell as it was.", "A label such as Ca1 counts that element's sites, in the structure's order.", "The formation energy is relative to fcc Ca, trigonal Te and solid Br₂.", "Our list of phases has no other structure of this formula, so none was compared.", "The gap in r²SCAN+rVV10 is typically 20 to 30% too narrow, by our tests.", "With spin–orbit coupling a gap in r²SCAN+rVV10 is usually too narrow, so it needn't be nearer the real one than the gap without."], "values": {"formation_energy_eV_per_atom": -2.006, "energy_above_hull_meV_per_atom": 44, "cohesive_energy_eV_per_atom": 4.15, "band_gap_eV": 2.49, "gap_is_direct": false, "least_direct_gap_eV": 2.85, "density_g_per_cm3": 3.88, "volume_Å3_per_atom": 33.44, "magnetic_order": "none", "formation_energy_with_spin_orbit_eV_per_atom": -1.999, "band_gap_with_spin_orbit_eV": 2.28, "least_direct_gap_with_spin_orbit_eV": 2.68, "dimensions_of_bonding": 3, "is_polar": false, "nearest_neighbours_Å": {"Ca–Br": 2.93, "Ca–Te": 3.08}, "neighbours": {"Ca1": "3 Br (1 at 2.93 and 2 at 3.01 Å) and 3 Te (2 at 3.08 and 1 at 3.12 Å) [CaBr₃Te₃ octahedron, angles 82 to 99°]", "Ca2": "1 Br at 3.03 Å and 5 Te (2 at 3.12 and 3 at 3.18 Å) [CaBrTe₅ octahedron, angles 84 to 94°]", "Te1": "6 Ca (2 at 3.12 and 4 at 3.18 Å)", "Te2": "5 Ca (2 at 3.08, 2 at 3.12 and 1 at 3.18 Å)", "Br": "4 Ca (1 at 2.93, 2 at 3.01 and 1 at 3.03 Å)"}, "lowest_mixture_of_other_formulas": [{"formula": "CaTe", "space_group": "Fm-3m", "share_of_atoms": 0.667, "formation_energy_eV_per_atom": -1.927, "structure_is_from": "the Materials Project"}, {"formula": "CaBr2", "space_group": "R-3m", "share_of_atoms": 0.333, "formation_energy_eV_per_atom": -2.298, "structure_is_from": "Alexandria"}], "energy_above_that_mixture_meV_per_atom": 44}, "structure": {"cell": {"a": 14.814, "b": 4.428, "c": 11.018, "beta": 123.61}, "sites": [["Ca", "4i", 0.22, 0, 0.3033], ["Ca", "4i", 0.3993, 0, 0.0991], ["Te", "2a", 0, 0, 0], ["Te", "4i", 0.1809, 0, 0.783], ["Br", "4i", 0.3777, 0, 0.6198]], "relaxed_in": "r²SCAN+rVV10", "before_relaxation": {"source": "a calculated one from the Alexandria database", "space_group": "C2/m", "cell": {"a": 15.022, "b": 4.461, "c": 11.166, "beta": 123.46}, "sites": [["Ca", "4i", 0.2197, 0, 0.3014], ["Ca", "4i", 0.3993, 0, 0.099], ["Te", "2a", 0, 0, 0], ["Te", "4i", 0.1838, 0, 0.7876], ["Br", "4i", 0.3761, 0, 0.6201]]}}, "notes_on_the_results": {"notes": ["Through its 3 Te and 3 Br, Ca1 shares edges with 9 Ca, and corners with 4 Ca (Ca–Br/Te–Ca 156 to 180°). Through its 5 Te and 1 Br, Ca2 shares edges with 10 Ca, and corners with 5 Ca (Ca–Br/Te–Ca 156 to 180°).", "The CaBr₂ in the mixture lies 7 meV per atom below a measured form, which is in space group Pnnm (COD 4031227).", "No moments survive from a start with parallel spins.", "The band gap is indirect, from Γ to the zone-boundary point k = (1, 0, 0). The least direct gap lies at a point near k = (0.8, 0, −0.04). Here k is in the reciprocal axes of the conventional cell."], "on_the_method": {"known_error": "On compounds with a large volume per atom in our tests, it missed measured formation enthalpies by 0.06 eV per atom and volumes by 1.7% on average. Its competing phases and elements may have used any of our builds. Put on one zero, their energies agreed within 0.13 meV per atom in nine of ten, but about one magnetic run in fifty ended in another state."}}, "run_times": {"relaxation_and_ground_state": ["The learned potential PET-MAD, first guess at the structure, which DFT may not use (9 atoms): 14 s on 4 vCPUs (AMD EPYC).", "r²SCAN+rVV10 single point, 2 runs (9 atoms): 11 s (24 k-points) and 16 s (30 k-points, spin-polarised) on 4 vCPUs (Intel Xeon).", "r²SCAN+rVV10 single point (9 atoms, 144 k-points): 6 s on 16 vCPUs (AMD EPYC).", "r²SCAN+rVV10 relaxation (9 atoms, 30 k-points, 5 steps): 15 s on 4 vCPUs (Intel Xeon).", "r²SCAN+rVV10 single point with band energies (9 atoms, 30 k-points, bands at 86 k-points): 13 s on 16 vCPUs (Intel Xeon).", "r²SCAN+rVV10 single point with band energies, 2 runs (9 atoms, 30 k-points): 18 s (bands at 10 k-points) and 21 s (bands at 11 k-points) on 4 vCPUs (Intel Xeon).", "r²SCAN+rVV10+SOC single point with band energies, 2 runs (9 atoms, 24 k-points): 12 s (with a search for the band edges over many further k-points) and 13 s (bands at 9 k-points) on 16 vCPUs (Intel Xeon).", "Together these used 18 vCPU-minutes."]}}